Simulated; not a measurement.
{"formula": "CoRhIr", "space_group": "P3m1", "property": "electric field gradients and quadrupole couplings", "method": {"name": "r²SCAN", "program": "dft", "known_error": "These runs use the DFT code's usual PAW data, as the ground state did."}, "notes": ["The gradients are for atoms at rest. Vzz is the tensor's principal value of largest size. A coupling is the size of eQVzz/h, for the isotope's tabulated quadrupole moment Q (Stone, IAEA, INDC(NDS)-0833, 2021).", "Spin–orbit coupling is left out, which can move the gradients at and beside Ir. In our tests it moved some heavy elements' by next to nothing, and Bi's in Bi₂Se₃ by over half.", "The gradients are those of the magnetic state, whose order, uneven filling of the orbitals or slight distortion can give a site a gradient or an asymmetry that the structure's symmetry forbids. Where it makes a site's atoms differ, the largest is given. An NQR line leaves out the hyperfine field of that order, which would split it.", "The remaining notes are on the crystal's structure and ground state.", "r²SCAN puts the magnetic metals Cr, Fe and Co too low in energy beside many of their compounds, so one that has been made can seem unstable, most of all where that element is among its competing phases.", "r²SCAN can give a metal moments that are too large, or that the real one lacks, and can choose the wrong order."], "caution": "Some of these results are doubtful; see the notes after them.", "structure": {"cell": {"a": 2.666, "c": 6.405}, "sites": [["Co", "1a", 0, 0, 0], ["Rh", "1b", "1/3", "2/3", 0.3226], ["Ir", "1c", "2/3", "1/3", 0.6775]], "relaxed_in": "r²SCAN", "starting_structure": "a calculated one from the Alexandria database"}, "values": {"sites": {"Co": {"Vzz_1e21_V_per_m2": -2.06, "asymmetry": 0.0, "isotope": "59Co", "quadrupole_coupling_size_MHz": 21.0, "highest_NQR_line_MHz": 4.49}, "Rh": {"Vzz_1e21_V_per_m2": -1.77, "asymmetry": 0.0}, "Ir": {"Vzz_1e21_V_per_m2": 6.57, "asymmetry": 0.0, "Vzz_axis": "along c", "isotope": "191Ir", "quadrupole_coupling_size_MHz": 130, "highest_NQR_line_MHz": 64.8}}}, "ground_state": {"method": "r²SCAN", "program": "dft", "energy_above_hull_meV_per_atom": 58, "magnetic_order": "antiferromagnetic"}, "notes_on_the_results": {"notes": ["At Ir, a coarser mesh of k-points changes the gradient by 10%.", "By Löwdin's projections in the DFT code, Ir's d orbitals hold 7.93 electrons, and dxy + dx²−y² − (dxz + dyz)/2 − dz² is −0.14, with z along the axis of Vzz. These counts move charge from anions to cations, so they compare only between sites with like neighbours, and to about 0.03 electron. A positive imbalance makes Vzz more positive, but uneven p orbitals, which aren't counted, often outweigh it.", "The gradient at Ir is less sure than the known error says.", "At Co and Rh, a coarser mesh of k-points may change the gradient by up to a quarter, or by 0.04 × 10²¹ V/m² where it is small."]}, "run_times": {"this_property": ["r²SCAN single point with electric field gradients (6 atoms, 6,727 k-points, spin-polarised): 40 s on 16 vCPUs (Intel Xeon).", "r²SCAN single point with electric field gradients on a coarser k-mesh as a check (6 atoms, 2,304 k-points, spin-polarised): 3.3 min on 4 vCPUs (Intel Xeon).", "r²SCAN single point (6 atoms, 1,444 k-points, spin-polarised): 87 s on 4 vCPUs (Intel Xeon).", "Together these used 30 vCPU-minutes."]}}